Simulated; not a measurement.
{"formula": "Au14InSb", "space_group": "Amm2", "property": "relaxed structure and formation energy", "method": {"name": "r²SCAN", "program": "dft", "known_error": "On alloys and other crystals with few anions or none in our tests, it missed measured formation enthalpies by 0.05 eV per atom and volumes by 1.5% on average. Its competing phases and elements may have used any of our builds. Put on one zero, their energies agreed within 0.13 meV per atom in nine of ten, but about one magnetic run in fifty ended in another state."}, "notes": ["A learned potential took the relaxation's first steps, and DFT finished it. No distortion of lower symmetry was looked for, except any that an order of spins or orbitals brings, so the crystal may be unstable against one.", "The values with spin–orbit coupling rest on a further run, with no atom moved. All the others leave it out.", "The hull is built from a list of measured and predicted phases of these elements, in the same method. Most of those were relaxed by a learned potential and then loosely by DFT, which in a few left the potential's cell as it was.", "In our tests the cohesive energies of 22 transition metals missed by 0.4 eV per atom on average, and a compound carries its elements' errors in proportion.", "The states at the Fermi level are averaged over about 0.1 eV.", "A label such as Au1 counts that element's sites, in the structure's order.", "The formation energy is relative to fcc Au, tetragonal In and rhombohedral Sb.", "Our list of phases has no other structure of this formula, so none was compared."], "structure": {"cell": {"a": 9.407, "b": 6.527, "c": 9.569}, "sites": [["Au", "2a", 0, 0, -0.0117], ["Au", "2a", 0, 0, 0.5], ["Au", "4c", 0.2405, 0, 0.6887], ["Au", "4c", 0.2538, 0, 0.1847], ["Au", "4d", 0, 0.2355, 0.2424], ["Au", "4e", 0.5, 0.2372, 0.7623], ["Au", "8f", 0.2429, 0.2495, 0.9357], ["In", "2b", 0.5, 0, 1.0134], ["Sb", "2b", 0.5, 0, 0.5031]], "relaxed_in": "r²SCAN", "before_relaxation": {"source": "a calculated one from the Alexandria database", "space_group": "Amm2", "cell": {"a": 9.57, "b": 6.126, "c": 10.264}, "sites": [["Au", "2a", 0, 0, 0], ["Au", "2a", 0, 0, 0.4985], ["Au", "4c", 0.245, 0, 0.6701], ["Au", "4c", 0.2509, 0, 0.1698], ["Au", "4d", 0, 0.2474, 0.2464], ["Au", "4e", 0.5, 0.2478, 0.7496], ["Au", "8f", 0.2442, 0.2478, 0.9187], ["In", "2b", 0.5, 0, 0.9989], ["Sb", "2b", 0.5, 0, 0.4978]]}}, "values": {"formation_energy_eV_per_atom": 0.019, "energy_above_hull_meV_per_atom": 61, "cohesive_energy_eV_per_atom": 3.28, "band_gap_eV": 0.0, "states_at_fermi_level_per_eV_per_atom": 0.29, "unenhanced_sommerfeld_coefficient_mJ_per_K2_per_mol_of_atoms": 0.68, "density_g_per_cm3": 16.93, "volume_Å3_per_atom": 18.36, "magnetic_order": "none", "formation_energy_with_spin_orbit_eV_per_atom": 0.024, "band_gap_with_spin_orbit_eV": 0.0, "states_at_fermi_level_with_spin_orbit_per_eV_per_atom": 0.3, "dimensions_of_bonding": 3, "is_polar": true, "nearest_neighbours_Å": {"Au–In": 2.84, "Au–Au": 2.85, "Au–Sb": 2.87}, "neighbours": {"Au1": "12 Au at 2.85 to 3.27 Å", "Au2": "12 Au (10 at 2.88 to 2.90 and 2 at 3.27 Å) [anticuboctahedron]", "Au3": "11 Au at 2.87 to 3.27 Å and 1 Sb at 3.02 Å", "Au4": "1 In at 2.84 Å and 11 Au at 2.89 to 3.27 Å [anticuboctahedron]", "Au5": "11 Au at 2.88 to 3.07 Å", "Au6": "2 In at 2.86 and 2.93 Å, 2 Sb at 2.87 and 2.92 Å and 8 Au at 2.93 to 3.43 Å [anticuboctahedron]", "Au7": "10 Au at 2.85 to 3.27 Å, 1 Sb at 2.99 Å and 1 In at 3.01 Å", "In": "10 Au at 2.84 to 3.01 Å and 2 Sb at 3.26 Å [anticuboctahedron]", "Sb": "10 Au at 2.87 to 3.02 Å and 2 In at 3.26 Å [anticuboctahedron]"}, "lowest_mixture_of_other_formulas": [{"formula": "Au", "share_of_atoms": 0.75}, {"formula": "Au2InSb", "space_group": "P-6m2", "share_of_atoms": 0.25, "formation_energy_eV_per_atom": -0.167, "structure_is_by_analogy": true}], "energy_above_that_mixture_meV_per_atom": 61}, "notes_on_the_results": {"notes": ["No lower state came from starting with parallel spins."]}, "run_times": {"relaxation_and_ground_state": ["The learned potential PET-MAD, first guess at the structure, which DFT may not use (16 atoms): 15 s on 4 vCPUs (Intel Xeon).", "r²SCAN single point, 2 runs (16 atoms): 41 s (108 k-points, light settings) and 43 s (32 k-points, spin-polarised) on 4 vCPUs (Intel Xeon).", "r²SCAN single point, 3 runs (16 atoms): from 10 s (108 k-points, spin-polarised, light settings) to 77 s (864 k-points) on 16 vCPUs, summing to 1.9 min.", "r²SCAN relaxation, 2 runs (16 atoms): 58 s (144 k-points, 8 steps) and 4.6 min (864 k-points, 9 steps) on 16 vCPUs (Intel Xeon).", "r²SCAN single point with band energies (16 atoms, 144 k-points, bands at 140 k-points): 58 s on 16 vCPUs (Intel Xeon).", "r²SCAN single point with density of states (16 atoms, 75 k-points, 600-point k-mesh for the density of states): 37 s on 16 vCPUs (Intel Xeon).", "r²SCAN+SOC single point with density of states (16 atoms, 75 k-points, 600-point k-mesh for the density of states): 2.5 min on 16 vCPUs (Intel Xeon).", "Together these used 3.2 vCPU-hours."]}}